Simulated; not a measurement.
{"film": "amorphous In–Ga–Zn oxide (In:Ga:Zn = 2:2:1)", "defect": "one added H", "method": "Plane-wave PAW DFT in VASP 6.6.1, with the potentials In_d, Ga_d_GW, Zn, O and H, at 450 eV, in a periodic amorphous cell of about 72 metal atoms, made self-consistent at the one k-point (¼, ¼, ¼). Each run begins with a rough one in PBEsol, which in a charged cell gives a BRMIX warning, as it starts from neutral atoms. Every run is a single point at a structure that r²SCAN relaxed in our DFT code, in a cell that a learned potential had quenched. A defect's structure is a minimum from a search about one site. It needn't be the lowest there, nor its charge the stable one. The cell has one defect for about 100 O, and a uniform background cancels any charge. Its O are matched to the perfect film's by the least movement, which also names any vacant site, and a distance from the defect is from the nearest of that site and its H. r²SCAN and LAK are meta-GGAs, and HSE06 is a screened hybrid. A shift is a core electron's binding energy, as XPS sees it, less its element's mean in the perfect cell. An initial-state shift has no hole, and is that of the depth of r²SCAN's 1s level, for the metals too. A shift with the hole comes from the cost in total energy of taking an electron from one atom's O 1s, In 3d, Ga 2p or Zn 2p shell and out of the cell, while the valence electrons relax, without spin, and the atoms and the other core electrons are held. That cost less the 1s level's depth is set against its mean over eight O, or two atoms of that metal, drawn at random from the perfect cell, and the difference is added to the initial-state shift. A defect's cell is aligned with the perfect one on the levels of the half of the atoms that lie furthest from the defect. The atoms described are any hydroxyl's O, the nearest metal to any H on metal and, where electrons are trapped, the nearby metal or pair of metals whose spheres gain most s electrons in r²SCAN. Beside an H, those must also match the metals that hold the electrons in our DFT code. If that leaves no O or no metal, the most changed one is added, which is that within 4 Å whose 1s level the defect moves most, up or down. In, Ga and Zn count as bonded to O within 2.65, 2.35 and 2.5 Å, and to H within 2.45, 2.2 and 2.25, and H to O within 1.3.", "film's_making": "The film is modelled by 8 cubic, periodic and stoichiometric cells of 168 atoms, with no surface and no hydrogen of their own. A learned potential cooled each from a melt, at 10 K/ps from 1,900 to 700 K, at no pressure. r²SCAN relaxed the cells to zero pressure, though a cube keeps a shear stress of about 1 GPa, and aged them: it put a vacancy (neutral, and +2) or a proton at each O, or a hydride beside each metal atom, relaxed, undid that and relaxed again, and kept any form that was over 0.04 eV lower with no O–O or metal–metal bond. A wider search can still find lower ones. A sputtered or ALD film isn't made so, and its structure may differ.", "known_errors": "An initial-state shift can have the wrong sign beside a defect: in our first 450 or so defects, r²SCAN's hole added 0.4 to 1.0 eV at a hydroxyl, and took 0.3 to 1.0 eV from a metal with trapped electrons, 0.2 ± 0.1 from a hydride's metal and 0.1 ± 0.2 from an O beside a vacancy. Beside a charged defect that was alone, with no free carriers, the shifts would be roughly 0.2 eV higher for each positive charge and lower for each negative one, which can be 100% of them, and that isn't added. The few drawn atoms leave the zero of the shifts with a hole unsure by about 0.04 eV, or 8% of a shift of 0.5 eV. In five defects' cells, a cutoff of 600 eV or four k-points moved r²SCAN's shifts by at most 0.01 eV, or 2% of their mean size. Between gases, such shifts were within about 5% of those of PySCF with all electrons, though each metal had only two or three gases. No larger cell was tried, and no second code has repeated a film.", "lab_check": "Against hydroxyls' measured O 1s shifts in eight crystalline hydroxides and oxyhydroxides, r²SCAN's were 14% (0.16 eV) off on average, mostly too small, which passes our bar of 25%. LAK's and HSE06's were 12% off. In amorphous InGaZnO₄, ZnGa₂O₄ and ZnAl₂O₄, seven separations of O 1s from a metal's line, less the same in that metal's own oxide, were 92% (0.23 eV) off in r²SCAN, which misses that bar, though the sources themselves scatter by 0.1 to 0.3 eV. The shifts of metal–metal bonds in GaSe and InSe had the right sign and were 33% too small, but are too few for a test. No shift at a vacancy or a hydride was checked.", "series": "XPS shifts: added H atoms in amorphous In–Ga–Zn oxide (In:Ga:Zn = 2:2:1)", "cell": {"name": "cell 7, site 88", "atoms_with_no_defect": "In28 Ga28 Zn14 O98", "side_Å": 12.85, "film's_density_g/cm³": 5.88}, "charge": "−1", "hydrogen_is": "a hydroxyl", "atoms_within_4_Å_of_the_defect_or_described_below,_by_their_numbers_in_this_cell,_xyz_in_Å": "H 168: 0.00 0.00 0.00; O 128: 0.04 -0.75 0.63; O 96: -0.33 0.59 -1.68; In 8: -1.03 -2.18 -0.59; Zn 56: -0.21 -0.16 2.50; O 135: -1.29 2.37 0.70; In 1: 0.74 2.37 -1.41; Zn 61: -2.26 0.78 -1.86; O 131: 0.94 1.45 2.64; In 27: 2.64 -1.84 0.10; O 117: -3.26 0.55 -0.15; O 126: 1.32 3.09 0.51; O 151: -2.17 -2.39 1.24; O 88: 0.79 -3.35 -0.43; Zn 66: 2.90 -0.12 -1.92; O 98: -0.25 -2.31 -2.60; Ga 54: -0.05 2.87 1.99; O 93: 3.03 -0.60 1.74; O 113: -2.25 0.56 2.68; In 15: 0.01 -0.51 -3.54; O 164: 2.74 1.77 -1.54; Ga 42: 2.72 1.13 2.31; Ga 41: -3.04 1.77 1.29", "about_this_form": ["Its H is bonded as at charge +1, and metals nearby trap the two further electrons. Except in Ga-rich films with no In, such forms nearly always lie over their site's form at +1 in HSE06, even with the Fermi level at the conduction edge.", "The film doesn't go back once this defect is undone, so its changes include a lasting rearrangement."], "atoms": [{"line": "O 1s of atom 128", "is": "a hydroxyl's O", "neighbours_(and_how_many_O_each_metal_has)": "Zn at 1.98 Å (4 O), In at 2.16 Å (5 O); H at 0.983 Å", "from_the_defect_Å": 0.98, "in_the_perfect_film": "In at 2.07 Å (6 O), In at 2.17 Å (5 O), In at 2.28 Å (5 O), In at 2.32 Å (6 O)", "moved_from_there_Å": 2.74, "initial-state_shift_in_r²SCAN_eV": 0.16, "of_which_the_change_from_the_perfect_film_eV": -0.13, "shift_with_the_hole_eV": {"r²SCAN": 0.66, "LAK": 0.77, "HSE06": 0.62}}, {"line": "In 3d of atom 27", "is": "a metal with a share of the trapped electrons", "neighbours": "O at 2.10, 2.33, 2.44 and 2.46 Å; nearest metal Zn at 2.66 Å", "from_the_defect_Å": 3.22, "in_the_perfect_film": "O at 2.09, 2.09, 2.15, 2.22, 2.32 and 2.44 Å; nearest metal Ga at 3.14 Å", "moved_from_there_Å": 0.65, "s_electrons_gained_in_r²SCAN": 0.18, "initial-state_shift_in_r²SCAN_eV": 0.11, "of_which_the_change_from_the_perfect_film_eV": -0.05, "shift_with_the_hole_eV": {"r²SCAN": -0.46, "LAK": -0.45, "HSE06": -0.53}}], "other_atoms_within_4_Å": {"columns": "the atom (and its neighbours), its distance from the defect in Å, its initial-state shift in r²SCAN, and the change in that from the perfect film, in eV", "rows": ["O 96 (In2Zn, was In3Zn) 1.81 -0.58 -0.58", "In 8 (5 O) 2.48 0.35 -0.05", "Zn 56 (4 O, was 3 O) 2.51 0.10 -0.37", "O 135 (Ga2Zn, was InGa2Zn) 2.79 -0.63 -0.23", "In 1 (5 O, was 6 O) 2.85 -0.30 -0.43", "Zn 61 (4 O) 3.03 -0.30 -0.26", "O 131 (Ga2Zn) 3.15 -0.21 -0.38", "O 117 (Ga2Zn) 3.31 -0.05 -0.17", "O 126 (In2GaZn) 3.40 -0.29 -0.03", "O 151 (InGa2Zn, was InZn2) 3.46 -0.47 -0.13", "O 88 (In4, was In2Zn) 3.47 0.12 0.19", "Zn 66 (3 O, was 4 O) 3.48 0.33 0.58", "O 98 (In3) 3.49 -0.34 -0.23", "Ga 54 (5 O) 3.49 -0.46 -0.27", "O 93 (In2Ga) 3.54 -0.60 -0.45", "O 113 (Ga2Zn2, was Ga2Zn) 3.54 0.43 0.26", "In 15 (5 O) 3.58 -0.39 -0.18", "O 164 (InZn2) 3.61 -0.77 -0.14", "Ga 42 (4 O) 3.74 -0.21 -0.29", "Ga 41 (5 O) 3.75 -0.31 -0.10"]}, "initial-state_shifts_in_r²SCAN_of_the_cell's_97_O_other_than_a_hydroxyl's": {"mean_change_from_the_perfect_film_of_the_11_within_4_Å_eV": -0.17, "greatest_eV": {"here": 0.99, "at_the_same_sites_in_the_perfect_film": 1.21}, "number_over_+0.8_eV": {"here": 2, "at_the_same_sites_in_the_perfect_film": 3}}, "rough_addition_to_the_shifts_beside_the_defect_if_it_were_alone,_with_no_background_or_free_carriers,_as_a_point_charge_in_the_film's_calculated_static_permittivity_eV": -0.21, "mean_seconds_for_one_hole_on_16_vCPUs,_with_the_last_two_starting_from_r²SCAN's_orbitals": {"the start in PBEsol": 256, "r²SCAN": 416, "LAK": 390, "HSE06": 2472}, "run_times": ["r²SCAN ground state, with core levels and field gradients, in VASP, 2 runs (168 to 169 atoms): 842 to 848 s each on 16 vCPUs (AMD EPYC).", "single points with a core hole in r²SCAN, then LAK, then HSE06, in VASP, 2 runs (169 atoms): 3,407 to 3,665 s each on 16 vCPUs (Intel Xeon).", "LAK ground state, with core levels and field gradients, in VASP (169 atoms): 1,086 s on 16 vCPUs (AMD EPYC).", "HSE06 ground state, with core levels and field gradients, in VASP (169 atoms): 3,166 s on 16 vCPUs (AMD EPYC)."]}